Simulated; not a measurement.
{"formula": "MgAl2O4", "space_group": "Fd-3m", "property": "relaxed structure and ground state", "method": {"name": "PBE", "program": "dft", "in_general": "The crystal is relaxed with density functional theory in a plane-wave PAW code, using PBE, a GGA functional, with spin. DFT starts from a learned potential's guess (PET-MAD or PET-OMat) where that lies near the starting structure, and from the starting structure too where the guess goes far. A few collinear magnetic orders are tried wherever a moment survives, and the relaxation keeps the starting symmetry unless such an order lowers it. All this is at 0 K, for perfectly ordered crystals, without zero-point energy, spin–orbit coupling, a Hubbard U or long-range dispersion forces."}, "structure": {"origin_choice": 2, "cell": {"a": 8.169}, "sites": [["Mg", "8a", 0.125, 0.125, 0.125], ["Al", "16d", 0.5, 0.5, 0.5], ["O", "32e", 0.2635, 0.2635, 0.2635]], "relaxed_in": "PBE", "starting_structure": "a measured one from the Crystallography Open Database", "before_relaxation": {"space_group": "Fd-3m", "origin_choice": 2, "cell": {"a": 8.09}, "sites": [["Mg", "8a", 0.125, 0.125, 0.125], ["Al", "16d", 0.5, 0.5, 0.5], ["O", "32e", 0.2633, 0.2633, 0.2633]]}}, "values": {"volume_Å3_per_atom": 9.73, "density_g_per_cm3": 3.47, "formation_energy_eV_per_atom": -2.951, "band_gap_eV": 5.12, "least_direct_gap_eV": 5.14, "magnetic_order": "none"}, "measured": ["Measured at an unlisted temperature: a = 8.090 Å (Finger et al., Physics and Chemistry of Minerals, 1986; COD 9005807). The relaxed volume is 3.0% larger. In the measured cell, the relaxed fractional coordinates put every atom within 0.01 Å of its measured place."], "notes_on_the_results": {"notes": ["Relaxed MgAl₂O₄: space group Fd-3m, 14 atoms in the primitive cell, 9.73 Å³ per atom, 3.47 g/cm³", "Neighbours: Mg has 4 O at 1.96 Å [MgO₄ tetrahedron]. Al has 6 O at 1.94 Å [AlO₆ octahedron, angles 83 to 97°]. O has 3 Al at 1.94 Å and 1 Mg at 1.96 Å. The shortest Al–Al distance is 2.89 Å, Mg–Al 3.39 Å and Mg–Mg 3.54 Å.", "Formation energy: −2.951 eV per atom, from hcp Mg (space group P6_3/mmc), fcc Al (space group Fm-3m) and O₂ molecules.", "Magnetism: no moments survive from a start with parallel spins.", "Band gap (PBE): 5.12 eV, indirect, from a point near k = (0.24, 0.24, 0.05) to Γ. At their nearest, the two edges' k-points lie 0.26 Å⁻¹ apart. The least direct gap is 5.14 eV, at Γ. Here k is in the reciprocal axes of the conventional cell."]}, "run_times": {"this_calculation": ["PBE single point, 2 runs (14 atoms): 3 s (4×4×4 k-mesh, spin-polarised) and 6 s (7×7×7 k-mesh) on 4 vCPUs.", "PBE relaxation (14 atoms, 4×4×4 k-mesh, 5 steps): 5 s on 4 vCPUs (Intel Xeon).", "PBE single point with band energies, 2 runs (14 atoms, 4×4×4 k-mesh): 2 s (bands at 9 k-points) and 4 s (bands at 33 k-points) on 4 vCPUs (Intel Xeon).", "Together these used 80 vCPU-seconds."]}}